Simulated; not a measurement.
{"formula": "Ti3Al5", "space_group": "Cmmm", "property": "relaxed structure and formation energy", "method": {"name": "r²SCAN", "program": "dft", "known_error": "On alloys and other crystals with few anions or none in our tests, it missed measured formation enthalpies by 0.05 eV per atom and volumes by 1.5% on average. Its competing phases and elements may have used any of our builds. Put on one zero, their energies agreed within 0.13 meV per atom in nine of ten, but about one magnetic run in fifty ended in another state."}, "notes": ["A learned potential took the relaxation's first steps, and DFT finished it. No distortion of lower symmetry was looked for, except any that an order of spins or orbitals brings, so the crystal may be unstable against one.", "The hull is built from a list of measured and predicted phases of these elements, in the same method. Most of those were relaxed by a learned potential and then loosely by DFT, which in a few left the potential's cell as it was.", "In our tests the cohesive energies of 22 transition metals missed by 0.4 eV per atom on average, and a compound carries its elements' errors in proportion.", "The states at the Fermi level are averaged over about 0.1 eV.", "A label such as Ti1 counts that element's sites, in the structure's order.", "The formation energy is relative to ω-Ti (lower in r²SCAN than its usual form) and fcc Al."], "caution": "Some of these results are doubtful; see the notes after them.", "structure": {"cell": {"a": 7.928, "b": 8.216, "c": 3.9}, "sites": [["Ti", "2a", 0, 0, 0], ["Ti", "4h", 0.2574, 0, 0.5], ["Al", "2b", 0.5, 0, 0], ["Al", "4e", 0.25, 0.25, 0], ["Al", "4j", 0, 0.2427, 0.5]], "relaxed_in": "r²SCAN", "before_relaxation": {"source": "a calculated one from the Alexandria database", "space_group": "Cmmm", "cell": {"a": 7.97, "b": 8.23, "c": 3.911}, "sites": [["Ti", "2a", 0, 0, 0], ["Ti", "4h", 0.2567, 0, 0.5], ["Al", "2b", 0.5, 0, 0], ["Al", "4e", 0.25, 0.25, 0], ["Al", "4j", 0, 0.2418, 0.5]]}}, "values": {"formation_energy_eV_per_atom": -0.426, "energy_above_hull_meV_per_atom": 38, "cohesive_energy_eV_per_atom": 4.43, "band_gap_eV": 0.0, "states_at_fermi_level_per_eV_per_atom": 0.53, "unenhanced_sommerfeld_coefficient_mJ_per_K2_per_mol_of_atoms": 1.25, "density_g_per_cm3": 3.64, "volume_Å3_per_atom": 15.88, "magnetic_order": "ferromagnetic", "kind_of_order_is_decided_in_this_method": true, "net_moment_μB_per_formula_unit": 0.81, "dimensions_of_bonding": 3, "is_polar": false, "nearest_neighbours_Å": {"Ti–Al": 2.74, "Al–Al": 2.78}, "neighbours": {"Ti1": "8 Al (4 at 2.79 and 4 at 2.85 Å) and 4 Ti at 2.82 Å [cuboctahedron]", "Ti2": "10 Al at 2.74 to 2.86 Å and 2 Ti at 2.82 Å [cuboctahedron]", "Al1": "4 Ti at 2.74 Å and 8 Al (4 at 2.85 and 4 at 2.88 Å) [cuboctahedron]", "Al2": "6 Al (4 at 2.78 and 2 at 2.85 Å) and 6 Ti (4 at 2.83 and 2 at 2.85 Å) [cuboctahedron]", "Al3": "6 Al (4 at 2.78 and 2 at 2.88 Å) and 6 Ti (2 at 2.79, 2 at 2.85 and 2 at 2.86 Å) [cuboctahedron]"}, "lowest_mixture_of_other_formulas": [{"formula": "TiAl2", "space_group": "I4_1/amd", "share_of_atoms": 0.75, "formation_energy_eV_per_atom": -0.471, "structure_is_from": "the Materials Project"}, {"formula": "TiAl", "space_group": "P4/mmm", "share_of_atoms": 0.25, "formation_energy_eV_per_atom": -0.444, "structure_is_from": "the Materials Project"}], "energy_above_that_mixture_meV_per_atom": 38}, "notes_on_the_results": {"notes": ["Another structure of this formula, one from Alexandria in space group I4/mmm, lies 30 meV per atom below the crystal. That structure has a formation energy of −0.456 eV per atom and 15.8 Å³ per atom, and is listed with 8 atoms in its primitive cell. On its own mesh of k-points, that structure's gap is zero in r²SCAN.", "DFT often gives a metal weak moments that the real one lacks, so this one's may not be real."]}, "run_times": {"relaxation_and_ground_state": ["The learned potential PET-MAD, first guess at the structure, which DFT may not use (8 atoms): 10 s on 4 vCPUs (AMD EPYC).", "r²SCAN single point, 6 runs (8 atoms): from 7 s (252 k-points, light settings) to 16 s (250 k-points, spin-polarised, light settings) on 4 vCPUs (Intel Xeon), summing to 71 s.", "r²SCAN single point, 9 runs (spin-polarised): from 4 s (16 atoms, 5×5×5 k-mesh, light settings) to 24 s (16 atoms, 336 k-points) on 16 vCPUs, summing to 78 s.", "r²SCAN relaxation, 2 runs (spin-polarised): 11 s (8 atoms, 300 k-points, 5 steps) and 60 s (16 atoms, 336 k-points, 4 steps) on 16 vCPUs (Intel Xeon).", "r²SCAN single point with band energies (8 atoms, 672 k-points, bands at 274 k-points, spin-polarised): 16 s on 16 vCPUs (Intel Xeon).", "Together these used 49 vCPU-minutes."]}}